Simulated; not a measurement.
{"formula": "Mg2Rh5GeSi2", "space_group": "P4/mbm", "property": "electric field gradients and quadrupole couplings", "method": {"name": "r²SCAN", "program": "dft", "known_error": "In our tests on 74 crystals, 83 quadrupole couplings of various elements lay typically 10% from the measured ones, and within 25% four times in five, though small ones can be far off."}, "notes": ["The gradients are for atoms at rest. Vzz is the tensor's principal value of largest size. A coupling is the size of eQVzz/h, for the isotope's tabulated quadrupole moment Q (Stone, IAEA, INDC(NDS)-0833, 2021). A site's number counts its element's sites in the structure's order."], "caution": "Some of these results are doubtful; see the notes after them.", "values": {"sites": {"Mg": {"Vzz_1e21_V_per_m2": 1.11, "asymmetry": 0.6, "Vzz_axis": "at right angles to c", "isotope": "25Mg", "quadrupole_coupling_size_MHz": 5.33, "highest_NQR_line_MHz": 1.51}, "Rh1": {"Vzz_1e21_V_per_m2": 4.36, "asymmetry": 0.78}, "Rh2": {"Vzz_1e21_V_per_m2": 4.99, "asymmetry": 0.67}, "Ge": {"Vzz_1e21_V_per_m2": 3.03, "asymmetry": 0.0, "isotope": "73Ge", "quadrupole_coupling_size_MHz": 14.3, "highest_NQR_line_MHz": 2.39}, "Si": {"Vzz_1e21_V_per_m2": -2.42, "asymmetry": 0.29}}}, "structure": {"cell": {"a": 9.402, "c": 3.295}, "sites": [["Mg", "4g", 0.1705, 0.6705, 0], ["Rh", "2c", 0, 0.5, 0.5], ["Rh", "8j", 0.0741, 0.2029, 0.5], ["Ge", "2a", 0, 0, 0], ["Si", "4g", 0.3707, 0.8707, 0]], "relaxed_in": "r²SCAN", "starting_structure": "a calculated one from the Alexandria database"}, "ground_state": {"method": "r²SCAN", "program": "dft", "energy_above_hull_meV_per_atom": 20, "magnetic_order": "none"}, "notes_on_the_results": {"notes": ["At Rh1, Rh2, Ge and Si, a coarser mesh of k-points may change the gradient by up to a quarter, or by 0.04 × 10²¹ V/m² where it is small."]}, "run_times": {"this_property": ["r²SCAN single point with electric field gradients, 2 runs (20 atoms): 11 s (640 k-points) and 11 s (324 k-points) on 16 vCPUs (AMD EPYC)."]}}